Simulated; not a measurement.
{"formula": "Cd3ZnS4", "space_group": "P-43m", "property": "lattice thermal conductivity", "of": {"temperature_K": 300}, "method": {"name": "the phonons' Boltzmann equation with three-phonon, four-phonon and isotope scattering, and wave-like tunnelling between branches, on forces from r²SCAN", "program": "The DFT code, phono3py 4.13 and FourPhonon 1.3, with our own scripts for the force constants", "known_error": "In our test of r²SCAN near 300 K on 44 crystals that are bonded in three dimensions, it lay typically 13% above single crystals' measured values and 50% above polycrystals', and one in ten was off by a factor of 2."}, "notes": ["Cd and Zn are ordered here on sites with like surroundings, over which a real sample may mix them at random. The conductivity is the ordered model's. Scattering by disorder is left out, so the disordered alloy's may be several times lower, above all where it mixes unlike masses.", "The conductivity is a mean over directions, for the perfect lattice as it is at 0 K, whether or not that survives to this temperature.", "The force constants were fitted to the forces in 78 randomly displaced supercells, with Born charges found by perturbation theory with r²SCAN.", "The strongest bonds set the cubic forces' share, which says little of a loosely held atom.", "The carriers' medians are weighted by the heat that each mode carries, and that of the free path needn't be the product of the other two. These medians follow whichever modes still carry the heat, so more scattering can raise them.", "Branches are counted from the lowest at each wavevector.", "The phonons' mesh has 1,331 wavevectors, and a listed mode's share of the heat is that of all its equivalent wavevectors together. The modes nearest Γ also stand for the longer waves that the mesh misses, so their shares, and those of the lowest frequencies, depend on the mesh. The four-phonon rates are sampled at random, so the lifetime and share of a mode that is scattered mostly that way can be far off.", "Tunnelling between branches is in the conductivity, and is left out of the shares of the heat and of the medians.", "The grains' walls are taken to scatter every phonon.", "Wavevectors q are in the reciprocal axes of the conventional cell.", "The remaining notes are on the crystal's structure and ground state.", "The gap in r²SCAN is typically 20 to 30% too narrow, by our tests."], "structure": {"cell": {"a": 5.753}, "sites": [["Cd", "3c", 0, 0.5, 0.5], ["Zn", "1a", 0, 0, 0], ["S", "4e", 0.2365, 0.2365, 0.2365]], "relaxed_in": "r²SCAN", "starting_structure": "a calculated one from the Materials Project"}, "values": {"conductivity_W_per_m_K": 11, "isotopically_pure_conductivity_W_per_m_K": 11, "conductivity_in_100_nm_grains_W_per_m_K": 4.8, "frequency_below_which_heat_is_carried_in_100_nm_grains_cm-1": {"50%": 50, "90%": 105}, "percent_of_heat_by_the_lowest_three_branches_in_100_nm_grains": 57, "lattice_thermal_diffusivity_mm2_per_s": 6.6, "isochoric_heat_capacity_MJ_per_m3_K": 1.61, "heat_carriers": {"median_free_path_nm": 140, "median_speed_km_per_s": 2.0, "median_lifetime_ps": 64, "percent_of_heat_capacity_that_carries_half_the_heat": 1.1}, "frequency_below_which_heat_is_carried_cm-1": {"50%": 37, "90%": 76}, "percent_of_heat_by_frequency_cm-1": {"0 to 20": 13, "20 to 30": 20, "30 to 40": 21, "40 to 50": 17, "50 to 60": 10, "60 to 70": 6, "70 to 80": 5, "80 to 90": 2, "90 to 100": 1, "over 100": 5}, "percent_of_heat_by_branch": {"1": 28, "2": 28, "3": 20, "4": 3, "5": 2, "6": 4, "7 to 24": 14}, "modes_that_carry_the_most_heat": [{"branch": 3, "at": "q = (1/11, 1/11, 0)", "equivalent_wavevectors": 12, "frequency_cm-1": 33, "speed_km_per_s": 4.3, "lifetime_ps": 120, "percent_of_heat": 6.8}, {"branch": 3, "at": "q = (1/11, 0, 0)", "equivalent_wavevectors": 6, "frequency_cm-1": 22, "speed_km_per_s": 4.1, "lifetime_ps": 190, "percent_of_heat": 5.6}, {"branch": 1, "at": "q = (1/11, 0, 0)", "equivalent_wavevectors": 6, "frequency_cm-1": 13, "speed_km_per_s": 2.4, "lifetime_ps": 500, "percent_of_heat": 4.8}, {"branch": 2, "at": "q = (1/11, 0, 0)", "equivalent_wavevectors": 6, "frequency_cm-1": 13, "speed_km_per_s": 2.4, "lifetime_ps": 500, "percent_of_heat": 4.8}, {"branch": 3, "at": "q = (2/11, 1/11, 0)", "equivalent_wavevectors": 24, "frequency_cm-1": 50, "speed_km_per_s": 3.8, "lifetime_ps": 48, "percent_of_heat": 3.2}, {"branch": 1, "at": "q = (2/11, 1/11, 0)", "equivalent_wavevectors": 24, "frequency_cm-1": 22, "speed_km_per_s": 2.3, "lifetime_ps": 120, "percent_of_heat": 2.9}, {"branch": 2, "at": "q = (2/11, 1/11, 0)", "equivalent_wavevectors": 24, "frequency_cm-1": 30, "speed_km_per_s": 2.2, "lifetime_ps": 100, "percent_of_heat": 2.4}, {"branch": 2, "at": "q = (1/11, 1/11, 0)", "equivalent_wavevectors": 12, "frequency_cm-1": 21, "speed_km_per_s": 2.6, "lifetime_ps": 120, "percent_of_heat": 2.3}], "heat_capacity_weighted_anharmonic_linewidth_percent_of_frequency": 0.79, "cubic_forces_at_classical_thermal_displacements_percent_of_harmonic": 22, "four_phonon_percent_of_heat_carrying_phonons_scattering": 28, "tunnelling_percent_of_conductivity": 1}, "ground_state": {"method": "r²SCAN", "program": "dft", "energy_above_hull_meV_per_atom": 13, "magnetic_order": "none"}, "notes_on_the_results": {"notes": ["The conductivity would be 45% higher without four-phonon scattering, and 1% lower in the relaxation-time approximation.", "Our own correction for the longest sound waves, which phono3py's mesh samples poorly, gives 12% of the conductivity.", "By the fitted force constants, the lowest optical mode at Γ is 55 cm⁻¹, with 87% of its kinetic energy on Cd and 13% on S; and the lowest mode of the waves that double the cell, at R, is 41 cm⁻¹, with 83% of its kinetic energy on Cd and 17% on S.", "A separate calculation of its harmonic spectrum, by frozen waves, found no imaginary mode at its own wavevectors."]}, "run_times": {"this_property": ["Drawing of randomly displaced supercells: 1 s on 4 vCPUs (Intel Xeon).", "r²SCAN single point, 36 runs: from 9 s (32 atoms, 12 k-points) to 29 s (40 atoms, 9 k-points) on 16 vCPUs, summing to 8.1 min.", "r²SCAN single point, 46 runs: from 12 s (24 atoms, 2×2×2 k-mesh) to 32 s (40 atoms, 6 k-points) on 4 vCPUs, summing to 17 min.", "r²SCAN DFPT permittivity and Born charges with their ground state (8 atoms, 5×5×5 k-mesh, further k-points of its own for the field's response): 42 s on 4 vCPUs (AMD EPYC).", "phono3py and FourPhonon, phonon Boltzmann transport with three-phonon scattering and randomly sampled four-phonon processes, after a fit of force constants to given forces (8 atoms, 1,331 three-phonon q-points): 59 s on 16 vCPUs (Intel Xeon).", "Together these used 3.6 vCPU-hours."]}}